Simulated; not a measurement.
{"formula": "Fr2Pu2O7", "space_group": "C2/m", "property": "relaxed structure and formation energy", "method": {"name": "r²SCAN+U (U = 1 eV on Pu)", "program": "dft", "known_error": "On 18 oxides and halides of Np and Pu in our tests, each left out of the fit of its elements' energies, it missed measured formation enthalpies by 0.04 eV per atom on average, but, partly against estimated enthalpies, it put some halides 0.05 to 0.27 too low."}, "notes": ["DFT took every step of the relaxation. No distortion of lower symmetry was looked for, except any that an order of spins or orbitals brings, so the crystal may be unstable against one.", "The values with spin–orbit coupling rest on a further run, with no atom moved and the spins started along c. All the others leave it out.", "The hull is built from a list of measured and predicted phases of these elements, in the same method. Most of those were relaxed by a learned potential and then loosely by DFT, which in a few left the potential's cell as it was.", "The energies of the metals with a U, and of O₂, F₂ and Cl₂, each have a shift that is fitted to measured formation enthalpies.", "The density takes Pu's mass number as 244.", "A label such as O1 counts that element's sites, in the structure's order.", "The formation energy is relative to bcc Fr (a calculated form, as the solid has never been made), Pu's fitted energy and O₂'s fitted energy.", "Our list of phases has no other structure of this formula, so none was compared.", "Nearly all the compounds of Fr from which the hull is built are copies of like elements' compounds, so a missing competing phase is likelier than usual.", "The moments on plutonium are the spins alone, without the orbital moment, which opposes the spin and is usually as large or larger. The real moments on plutonium, and their order, may be quite different, or they may vanish.", "Francium and plutonium have no stable isotopes, so this crystal is radioactive.", "Its gap is called direct or indirect in the zone of the magnetic cell, which is twice as large as the crystal's primitive cell and folds its bands.", "The formation energy isn't corrected for spin–orbit coupling.", "In our tests on NpO₂ and PuO₂, the gap in r²SCAN+U was 0.9 to 1.4 eV too narrow (against the measured gaps in McCleskey et al., J. Appl. Phys. 113, 013515, 2013).", "With spin–orbit coupling a gap in r²SCAN+U is usually too narrow, so it needn't be nearer the real one than the gap without.", "r²SCAN+U can choose the wrong magnetic order, or give one to a crystal that really has none."], "caution": "Some of these results are doubtful; see the notes after them.", "structure": {"cell": {"a": 14.332, "b": 4.419, "c": 7.592, "beta": 114.28}, "sites": [["Fr", "4i", 0.405, 0, 0.6172], ["Pu", "4i", 0.1508, 0, 0.9917], ["O", "2a", 0, 0, 0], ["O", "4i", 0.093, 0, 0.7303], ["O", "4i", 0.2066, 0, 0.2528], ["O", "4i", 0.3124, 0, 0.0027]], "relaxed_in": "r²SCAN+U (U = 1 eV on Pu)", "before_relaxation": {"source": "a guess, made by putting other elements into another crystal's structure, with its cell estimated from like compounds, by learned potentials and a fit to DFT's volumes", "space_group": "C2/m", "cell": {"a": 14.401, "b": 4.423, "c": 7.735, "beta": 113.08}, "sites": [["Fr", "4i", 0.4008, 0, 0.6018], ["Pu", "4i", 0.1495, 0, 0.9925], ["O", "2a", 0, 0, 0], ["O", "4i", 0.0929, 0, 0.7308], ["O", "4i", 0.2031, 0, 0.2541], ["O", "4i", 0.3129, 0, 0.0026]]}}, "values": {"formation_energy_eV_per_atom": -2.525, "energy_above_hull_meV_per_atom": 0, "band_gap_eV": 1.34, "gap_is_direct": false, "least_direct_gap_eV": 1.44, "density_g_per_cm3": 7.93, "volume_Å3_per_atom": 19.92, "magnetic_order": "antiferromagnetic", "kind_of_order_is_decided_in_this_method": true, "net_moment_μB_per_formula_unit": 0.0, "band_gap_with_spin_orbit_eV": 1.22, "dimensions_of_bonding": 3, "is_polar": false, "nearest_neighbours_Å": {"Pu–O": 1.81, "Fr–O": 3.04}, "neighbours": {"Fr": "9 O at 3.04 to 3.45 Å [1 more O at 3.68 Å]", "Pu": "6 O (2 at 1.81 and 4 at 2.19 to 2.28 Å, the nearest two 179° apart) [PuO₆ octahedron, uneven bonds, angles 77 to 103°]", "O1": "2 Pu at 2.19 Å (180° apart) and 4 Fr at 3.45 Å", "O2": "1 Pu at 1.81 Å and 4 Fr (2 at 3.31 and 2 at 3.45 Å)", "O3": "1 Pu at 1.81 Å and 3 Fr (1 at 3.04 and 2 at 3.12 Å)", "O4": "3 Pu (2 at 2.27 and 1 at 2.28 Å)"}, "shortest_distances_of_other_pairs_Å": {"Pu–Pu": 3.56, "Fr–Fr": 3.82}, "lowest_mixture_of_other_formulas": [{"formula": "Fr2PuO4", "space_group": "I4/mmm", "share_of_atoms": 0.53, "formation_energy_eV_per_atom": -2.378, "structure_is_by_analogy": true}, {"formula": "PuO2", "space_group": "Fm-3m", "share_of_atoms": 0.318, "formation_energy_eV_per_atom": -3.613, "structure_is_from": "the Materials Project"}, {"formula": "Fr(O2)2", "space_group": "Cmce", "share_of_atoms": 0.151, "formation_energy_eV_per_atom": -0.67, "structure_is_by_analogy": true}], "energy_above_that_mixture_meV_per_atom": -13}, "notes_on_the_results": {"notes": ["Through its 6 O, Pu shares edges with 2 Pu, and corners with 3 Pu (Pu–O–Pu 154 to 180°). That count leaves out Fr.", "The relaxed crystal is itself among the listed phases, one built by analogy with a form of Cs₂U₂O₇.", "An order of the f orbitals strains the crystal by up to 0.4% and shifts atoms by up to 0.03 Å, which is averaged out in the structure that is given.", "Occupations of the f shells' natural orbitals, out of 1 for each spin, with U = 1 eV on Pu: Pu, majority 0.99, 0.97, 0.64, 0.33, 0.32, 0.19, 0.14 and minority 0.54, 0.24, 0.23, 0.12, 0.11, 0.07, 0.01. These 5f orbitals are found without spin–orbit coupling, which would mix them, so the real states are combinations of them.", "The electrons with a U may settle in several states, and this is the lowest that a search found in this cell. The orbitals with a U have less symmetry than the starting structure, and the atoms were free to follow."]}, "run_times": {"relaxation_and_ground_state": ["r²SCAN+U single point, 17 runs: from 24 s (11 atoms, 36 k-points, light settings) to 3.3 min (11 atoms, 45 k-points, spin-polarised) on 4 vCPUs (Intel Xeon), summing to 19 min.", "r²SCAN+U single point, 15 runs (spin-polarised): from 12 s (22 atoms, 24 k-points, light settings) to 46 s (11 atoms, 45 k-points) on 16 vCPUs, summing to 5.9 min.", "r²SCAN+U search for the lowest filling of the orbitals, 3 runs (spin-polarised, light settings): from 26 s (22 atoms, 6 k-points) to 5.7 min (11 atoms, 16 k-points) on 4 vCPUs (Intel Xeon), summing to 8.8 min.", "r²SCAN+U relaxation, 6 runs (spin-polarised): from 27 s (11 atoms, 45 k-points, 3 steps) to 4.4 min (22 atoms, 120 k-points, 4 steps) on 16 vCPUs, summing to 12 min.", "r²SCAN+U single point with band energies, 3 runs (22 atoms, spin-polarised): from 21 s (18 k-points, bands at 14 k-points) to 2.4 min (120 k-points, bands at 37 k-points) on 16 vCPUs, summing to 4.1 min.", "r²SCAN+U+SOC single point with band energies (22 atoms, 18 k-points, bands at 14 k-points): 9.8 min on 16 vCPUs (Intel Xeon).", "r²SCAN+U+SOC single point with band energies (22 atoms, 18 k-points, with a search for the band edges over many further k-points): 51 min on 32 vCPUs (Intel Xeon).", "Together these used 38 vCPU-hours."]}}